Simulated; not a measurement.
{"formula": "MnV2Te6", "space_group": "C2/m", "property": "magnetic moments under pressure", "method": {"name": "r²SCAN+rVV10, from cells of slightly less and more volume with the shape and atoms relaxed, at 0 K", "program": "dft", "known_error": "In our tests of r²SCAN on three strongly magnetic metals, the net moment's fall with pressure was within 12% of the measured one in two of them, but three times too small in YFe₂, and in 29 crystals whose d ln m/d ln V was 1 or more, another meta-GGA found no magnetic order in half, and typically differed by a factor of two in the rest."}, "notes": ["Its molecules, chains or layers are only weakly bound to one another, so the modulus, and any slope per GPa, is rough.", "The values leave out spin–orbit coupling.", "The remaining notes are on the crystal's structure and ground state.", "r²SCAN+rVV10 can give a metal moments that are too large, or that the real one lacks, and can choose the wrong order."], "caution": "The crystal's structure or ground state is in some doubt; see the notes after the results.", "structure": {"cell": {"a": 14.327, "b": 3.721, "c": 9.123, "beta": 104.57}, "sites": [["Mn", "2a", 0, 0, 0], ["V", "4i", 0.3194, 0, 0.6425], ["Te", "4i", 0.0363, 0, 0.3053], ["Te", "4i", 0.317, 0, 0.3495], ["Te", "4i", 0.3614, 0, 0.9569]], "relaxed_in": "r²SCAN+rVV10", "starting_structure": "a calculated one from the Open Quantum Materials Database"}, "values": {"log_moment_slope_with_log_volume": 0.57, "hydrostatic_bulk_modulus_GPa": 33.3}, "ground_state": {"method": "r²SCAN+rVV10", "program": "dft", "energy_above_hull_meV_per_atom": 53, "magnetic_order": "antiferromagnetic", "kind_of_order_is_decided_in_this_method": false}, "notes_on_the_results": {"notes": ["With 2% less and more volume (steps of 0.02 in ln V), and the shape and atoms relaxed, in the same magnetic order, the pressure changes by +0.72 and −0.61 GPa, which is a bulk modulus of 33.3 GPa. Each 1% of volume changes a by 0.50%, b by 0.20% and c by 0.42%, and the angles too.", "The integral of the spin density's size, which is 1.03 μB per atom, changes by −1.14% when squeezed and by +1.13% when stretched, so d ln m/d ln V is 0.57.", "The remaining notes are on the crystal's structure and ground state.", "The crystal's relaxation moved far from the starting structure.", "The magnetic order is undecided, since the lowest states are too close to rank with confidence."]}, "run_times": {"this_property": ["r²SCAN+rVV10 relaxation in a fixed cell, 9 runs (18 atoms, 225 k-points, spin-polarised): from 44 s (2 steps) to 2.0 min (4 steps) on 16 vCPUs, summing to 11 min."]}}